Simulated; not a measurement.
{"formula": "Ca3BiN", "space_group": "Pm-3m", "property": "Bader charges", "method": {"name": "r²SCAN, with Bader's analysis of the density", "program": "our DFT code", "known_error": "In our tests on over 100 crystals, our DFT code's and VASP's mean charges of an element differed by 0.01 e in the median, and by about 0.3 e at most, in perchlorates, where our DFT code's match a calculation with all the electrons."}, "notes": ["A Bader charge is not an oxidation state: in a salt it's usually smaller, and in an alloy it also counts how the atoms share the space.", "Our own script averages the atoms' charges, and gives any maximum of the density on a bond between two like atoms of a non-metal or metalloid to those atoms.", "The values leave out spin–orbit coupling.", "The remaining notes are on the crystal's structure and ground state.", "The ground state's two gaps alone don't show whether spin–orbit coupling has inverted the bands.", "Without spin–orbit coupling, the gap in r²SCAN of a compound of Pb, Bi or Po can be far wider than the real one, as it is in PbTe and Bi₂Te₃.", "With spin–orbit coupling a gap in r²SCAN is usually too narrow, unless the bands are inverted, so it needn't be nearer the real one than the gap without."], "structure": {"cell": {"a": 4.885}, "sites": [["Ca", "3c", 0, 0.5, 0.5], ["Bi", "1a", 0, 0, 0], ["N", "1b", 0.5, 0.5, 0.5]], "relaxed_in": "r²SCAN", "starting_structure": "a measured one from the Crystallography Open Database"}, "values": {"mean_charges_e": {"Ca": 1.38, "Bi": -2.08, "N": -2.08}, "mean_basin_volumes_Å3": {"Ca": 14.3, "Bi": 53.1, "N": 20.5}}, "ground_state": {"method": "r²SCAN", "program": "our DFT code", "energy_above_hull_meV_per_atom": 0, "magnetic_order": "none"}, "run_times": {"this_property": ["Our DFT code, r²SCAN single point with Bader charges (5 atoms, 500 k-points): 3 s on 4 vCPUs (AMD EPYC)."]}}